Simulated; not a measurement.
{"formula": "Fe7Sb10O18Br8", "space_group": "P-1", "property": "Mössbauer parameters", "of": {"nucleus": "121Sb"}, "method": {"name": "r²SCAN+rVV10", "program": "dft", "known_error": "In our tests its isomer shifts missed 16 measured ones by 0.5 mm/s on average, and its quadrupole couplings missed 83 measured ones of various elements, three of them Sb's, by 10% in the median."}, "notes": ["The hyperfine field rests on the calculated magnetic order, leaves out its orbital and dipolar parts, and isn't given as a value. At Sb in Pd₂MnSb it was 15% too large (Phys. Rev. C 13, OSTI 7362589).", "The isomer shift is against InSb, from the density at the nucleus by a straight line that is fitted to the measured shifts of 16 sites. In our tests that line put InSb itself at +0.47 mm/s, and not at zero. How well it ranks similar crystals hasn't been tested.", "Spin–orbit coupling is left out, which can move the gradients at and beside Sb. In our tests it moved some heavy elements' by next to nothing, and Bi's in Bi₂Se₃ by over half.", "The gradients are those of the magnetic state, whose order, uneven filling of the orbitals or slight distortion can give a site a gradient or an asymmetry that the structure's symmetry forbids.", "The remaining notes are on the crystal's structure and ground state.", "In our tests on oxides, the gap in r²SCAN with a U missed measured ones by 0.5 eV on average, and was about as often too wide as too narrow.", "r²SCAN+U+rVV10 can choose the wrong magnetic order, or give one to a crystal that really has none."], "caution": "The crystal's structure or ground state is in some doubt; see the notes after the results.", "structure": {"cell": {"a": 9.975, "b": 9.978, "c": 10.125, "alpha": 72.12, "beta": 64.1, "gamma": 64.5}, "sites": [["Fe", "1a", 0, 0, 0], ["Fe", "2i", 0.0194, 0.6391, 0.8676], ["Fe", "2i", 0.3403, 0.4691, 0.591], ["Fe", "2i", 0.3539, 0.7331, 0.7002], ["Sb", "2i", 0.0197, 0.328, 0.7671], ["Sb", "2i", 0.3119, 0.792, 0.3458], ["Sb", "2i", 0.3232, 0.4282, 0.9693], ["Sb", "2i", 0.33, 0.1354, 0.8687], ["Sb", "2i", 0.3327, 0.0875, 0.4798], ["O", "2i", 0.0645, 0.5476, 0.0761], ["O", "2i", 0.0985, 0.1491, 0.9064], ["O", "2i", 0.2156, 0.2763, 0.0207], ["O", "2i", 0.2555, 0.3004, 0.7071], ["O", "2i", 0.2608, 0.5607, 0.7954], ["O", "2i", 0.3746, 0.9567, 0.3477], ["O", "2i", 0.4051, 0.6555, 0.4963], ["O", "2i", 0.4382, 0.9123, 0.6116], ["O", "2i", 0.478, 0.2658, 0.816], ["Br", "2i", 0.02, 0.6461, 0.6069], ["Br", "2i", 0.0669, 0.9368, 0.7163], ["Br", "2i", 0.2808, 0.7774, 0.9884], ["Br", "2i", 0.3581, 0.4454, 0.3172]], "relaxed_in": "r²SCAN+U+rVV10 (U = 2.5 eV on Fe)", "starting_structure": "a measured one from the Crystallography Open Database"}, "values": {"sites": {"Sb1": {"isomer_shift_mm_per_s": -3.89, "quadrupole_coupling_mm_per_s": 16.39, "Vzz_1e21_V_per_m2": -37.4, "asymmetry": 0.45, "Vzz_axis": "at 47° to its shortest bond (to O)", "contact_hyperfine_field_T": null}, "Sb2": {"isomer_shift_mm_per_s": -3.77, "quadrupole_coupling_mm_per_s": 16.52, "Vzz_1e21_V_per_m2": -37.7, "asymmetry": 0.3, "Vzz_axis": "at 47° to its shortest bond (to O)", "contact_hyperfine_field_T": null}, "Sb3": {"isomer_shift_mm_per_s": -4.68, "quadrupole_coupling_mm_per_s": 14.95, "Vzz_1e21_V_per_m2": -34.1, "asymmetry": 0.42, "Vzz_axis": "at 45° to its shortest bond (to O)", "contact_hyperfine_field_T": null}, "Sb4": {"isomer_shift_mm_per_s": -4.67, "quadrupole_coupling_mm_per_s": 15.22, "Vzz_1e21_V_per_m2": -34.7, "asymmetry": 0.23, "Vzz_axis": "at 48° to its shortest bond (to O)", "contact_hyperfine_field_T": null}, "Sb5": {"isomer_shift_mm_per_s": -4.1, "quadrupole_coupling_mm_per_s": 16.31, "Vzz_1e21_V_per_m2": -37.2, "asymmetry": 0.45, "Vzz_axis": "at 50° to its shortest bond (to O)", "contact_hyperfine_field_T": null}}, "mean_isomer_shift_mm_per_s": -4.22}, "ground_state": {"method": "r²SCAN+U+rVV10", "program": "dft", "energy_above_hull_meV_per_atom": 0, "magnetic_order": "ferrimagnetic", "kind_of_order_is_decided_in_this_method": false}, "notes_on_the_results": {"notes": ["The parameters are for atoms at rest. Velocities are for the γ ray of 37.13 keV. They are calculated without the U, on the structure and in the magnetic order that r²SCAN+U+rVV10 gave. The coupling is eQVzz, for the ground level's tabulated quadrupole moment Q of −543 mb (Stone, IAEA, INDC(NDS)-0833, 2021). A site's number counts its element's sites in the structure's order.", "At Sb1 the calculation gives a contact hyperfine field of −1.1 T, counted as positive along the crystal's net spin moment.", "At Sb2 the calculation gives a contact hyperfine field of +2.7 T, counted as positive along the crystal's net spin moment.", "At Sb3 the calculation gives a contact hyperfine field of +7.2 T, counted as positive along the crystal's net spin moment.", "At Sb4 the calculation gives a contact hyperfine field of −1.9 T, counted as positive along the crystal's net spin moment.", "At Sb5 the calculation gives a contact hyperfine field of −0.1 T, counted as positive along the crystal's net spin moment.", "By Löwdin's projections, Sb1's valence shell holds 1.73 s and 1.96 p electrons, of which the p orbital along the axis of Vzz holds 0.85 electrons, and the two across it 0.56 each on average; Sb2's valence shell holds 1.72 s and 1.90 p electrons, of which the p orbital along the axis of Vzz holds 0.85 electrons, and the two across it 0.52 each on average; Sb5's valence shell holds 1.73 s and 1.90 p electrons, of which the p orbital along the axis of Vzz holds 0.84 electrons, and the two across it 0.53 each on average. These counts move charge from anions to cations, so they compare only between sites with like neighbours, and to about 0.03 electron. In our tests such counts followed large changes of a gradient, but not always those of about 10%. In a few test crystals an s electron was worth about −19 mm/s of shift, and a p electron +1.", "The remaining notes are on the crystal's structure and ground state.", "The magnetic order is undecided, since the lowest states are too close to rank with confidence.", "The electrons with a U may settle in several states, and this is the lowest that a search found in this cell."]}, "run_times": {"this_property": ["r²SCAN+rVV10 single point, 3 runs (43 atoms, spin-polarised): from 2.5 min (3×3×3 k-mesh) to 5.7 min (4×4×4 k-mesh) on 16 vCPUs (AMD EPYC), summing to 14 min.", "r²SCAN+rVV10 single point with electric field gradients (43 atoms, 4×4×4 k-mesh, spin-polarised): 5.9 min on 16 vCPUs (AMD EPYC).", "Together these used 5.2 vCPU-hours."]}}